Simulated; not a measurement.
{"film": "amorphous In–Ga–Zn oxide (In:Ga:Zn = 4:2:3)", "defect": "two H in an oxygen vacancy", "method": "Plane-wave PAW DFT in VASP 6.6.1, with the potentials In_d, Ga_d_GW, Zn, O and H, at 450 eV, in a periodic amorphous cell of about 72 metal atoms, made self-consistent at the one k-point (¼, ¼, ¼). Each run begins with a rough one in PBEsol, which in a charged cell gives a BRMIX warning, as it starts from neutral atoms. Every run is a single point at a structure that r²SCAN relaxed in our DFT code, in a cell that a learned potential had quenched. A defect's structure is a minimum from a search about one site. It needn't be the lowest there, nor its charge the stable one. The cell has one defect for about 100 O, and a uniform background cancels any charge. Its O are matched to the perfect film's by the least movement, which also names any vacant site, and a distance from the defect is from the nearest of that site and its H. r²SCAN and LAK are meta-GGAs, and HSE06 is a screened hybrid. A quadrupole coupling, as NMR sees it, is C_Q = eQV_zz/h, where V_zz is the largest principal value in size of the electric field gradient at the nucleus, with the atoms at rest and no spin. η is that tensor's asymmetry, from 0 to 1, and near 1 the sign of C_Q means little. Q is 2.85783 for ²H, −25.58 for ¹⁷O, 772 for ¹¹⁵In, 107 for ⁷¹Ga and 122 for ⁶⁷Zn, in mb (Pyykkö, Mol. Phys. 116, 1328, 2018), the last good to 8%. The cores are frozen, so their polarisation is left out. The atoms described are any H, any hydroxyl's O, the nearest metal to any H on metal and, where electrons are trapped, the nearby metal or pair of metals whose spheres gain most s electrons in r²SCAN. Beside an H, those must also match the metals that hold the electrons in our DFT code. If that leaves no O or no metal, the most changed one is added, which is that within 4 Å whose 1s level the defect moves most, up or down. In, Ga and Zn count as bonded to O within 2.65, 2.35 and 2.5 Å, and to H within 2.45, 2.2 and 2.25, and H to O within 1.3.", "film's_making": "The film is modelled by 6 cubic, periodic and stoichiometric cells of 168 atoms, with no surface and no hydrogen of their own. A learned potential cooled each from a melt, at 10 K/ps from 1,900 to 700 K, at no pressure. 2 more of this film's cells were dropped for beginning to crystallise. r²SCAN relaxed the cells to zero pressure, though a cube keeps a shear stress of about 1 GPa, and aged them: it put a vacancy (neutral, and +2) or a proton at each O, or a hydride beside each metal atom, relaxed, undid that and relaxed again, and kept any form that was over 0.04 eV lower with no O–O or metal–metal bond. A wider search can still find lower ones. A sputtered or ALD film isn't made so, and its structure may differ.", "known_errors": "Against PySCF's r²SCAN with all electrons in 11 small molecules, the gradients at In, Ga and Zn were on average 10 to 12% too small with the usual potentials, and 2 to 4% with semicore ones, which free the next s and p shells. With either they were about 4% too small at O, and 3% too large at H. In four cells of amorphous InGaZnO₄, semicore potentials raised In's by 10%, Ga's by 9% and Zn's by 4%. No value here is corrected for that. In five defects' cells with the usual potentials, a cutoff of 600 eV or four k-points moved an element's in r²SCAN by under 1% on average. No larger cell was tried, and no second code has repeated a film.", "lab_check": "Against seven measured couplings of Zn, Ga and O in crystalline oxides and hydroxides, r²SCAN's median miss was 20%, which misses our bar of 15%, LAK's 20% and HSE06's 18%. r²SCAN's were 20 to 26% too small at three Ga, 43% at the one Zn, and up to 17% too large at three O. With semicore potentials, which we tried afterwards, its median miss was 18%. We found none at In or H, or in a film.", "series": "Quadrupole couplings: pairs of H in oxygen vacancies in amorphous In–Ga–Zn oxide (In:Ga:Zn = 4:2:3)", "cell": {"name": "cell 2, site 113", "atoms_with_no_defect": "In32 Ga16 Zn24 O96", "side_Å": 12.93, "film's_density_g/cm³": 6.04}, "charge": "+2", "hydrogen_is": "one H on metal and a hydroxyl", "metals_about_the_vacant_site_in_the_perfect_film": "In3", "atoms_within_4_Å_of_the_defect_or_described_below,_by_their_numbers_in_this_cell,_xyz_in_Å": "the vacant site: -0.07 -0.22 0.27; H 167: 0.00 0.00 0.00; H 168: 1.82 0.95 1.44; O 109: 1.70 1.84 1.00; O 87: 1.90 -0.67 2.06; In 14: -0.56 1.64 0.60; In 3: 0.25 -1.00 -1.77; In 15: -0.07 -1.52 2.10; O 94: 1.00 -2.29 -0.08; O 141: -2.10 -0.92 1.64; In 27: 3.58 2.77 1.83; O 135: 3.13 1.72 3.56; In 16: 2.46 1.70 -1.13; O 120: 3.23 -0.33 -0.57; Ga 44: 2.59 -1.57 0.59; O 88: -2.15 1.83 -0.72; O 112: 0.34 2.68 -1.16; O 136: -1.57 -1.93 -1.61; In 9: 3.55 -0.32 3.50; Zn 57: -2.61 -1.97 0.05; O 158: 1.79 0.20 -2.57; O 148: 4.29 2.22 -0.10; O 159: -1.33 0.41 -2.86; O 154: 4.99 -0.11 1.97; Ga 36: -1.06 2.24 -2.40; O 95: -1.19 2.43 2.35; Zn 48: 0.02 3.74 3.00; O 153: -0.32 -3.63 1.85; O 110: -0.52 -1.08 4.05; In 26: 5.26 0.11 -0.29; Ga 46: -2.97 -0.49 -2.59; Ga 41: 0.66 -4.14 0.30", "nuclei": [{"nucleus": "²H of atom 167", "is": "an H on metal", "neighbours_(and_how_many_O_each_metal_has)": "In at 1.84 Å (4 O), In at 2.05 Å (5 O); nearest O at 2.50 and 2.69 Å", "C_Q_MHz": {"r²SCAN": 0.054, "LAK": 0.056, "HSE06": 0.055}, "η": {"r²SCAN": 0.29, "LAK": 0.29, "HSE06": 0.3}}, {"nucleus": "²H of atom 168", "is": "a hydroxyl's H", "neighbours_(and_how_many_O_each_metal_has)": "nearest O at 0.997 and 1.74 Å; its O has In at 2.26 Å (5 O), In at 2.27 Å (6 O), In at 2.31 Å (4 O)", "C_Q_MHz": {"r²SCAN": 0.201, "LAK": 0.199, "HSE06": 0.202}, "η": {"r²SCAN": 0.07, "LAK": 0.08, "HSE06": 0.07}}, {"nucleus": "¹⁷O of atom 109", "is": "a hydroxyl's O", "neighbours_(and_how_many_O_each_metal_has)": "In at 2.26 Å (5 O), In at 2.27 Å (6 O), In at 2.31 Å (4 O); H at 0.997 Å", "from_the_defect_Å": 1.0, "in_the_perfect_film": "In at 2.08 Å (5 O), In at 2.11 Å (6 O), In at 2.15 Å (5 O)", "moved_from_there_Å": 0.44, "in_the_perfect_film_in_r²SCAN": {"C_Q_MHz": 5.34, "η": 0.23}, "C_Q_MHz": {"r²SCAN": -4.12, "LAK": -4.47, "HSE06": -4.11}, "η": {"r²SCAN": 0.49, "LAK": 0.39, "HSE06": 0.53}}, {"nucleus": "¹¹⁵In of atom 14", "is": "the nearest metal to an H on metal", "neighbours": "O at 2.01, 2.08, 2.23 and 2.31 Å; H at 1.84 Å; nearest metal Ga at 3.10 Å", "from_the_defect_Å": 1.84, "in_the_perfect_film": "O at 2.04, 2.05, 2.15, 2.16 and 2.23 Å; nearest metal Ga at 3.11 Å", "moved_from_there_Å": 0.24, "in_the_perfect_film_in_r²SCAN": {"C_Q_MHz": -158, "η": 0.84}, "C_Q_MHz": {"r²SCAN": 305, "LAK": 301, "HSE06": 323}, "η": {"r²SCAN": 0.87, "LAK": 0.88, "HSE06": 0.87}}], "other_atoms_within_4_Å": {"columns": "the atom (and its neighbours), its distance from the defect in Å, C_Q in MHz in the perfect film in r²SCAN, the same here in r²SCAN, LAK and HSE06, and η here in r²SCAN", "rows": ["O 87 (In2Ga) 1.74 6.28 4.10 3.86 4.28 0.63", "In 3 (5 O and 1 H, was 6 O) 2.05 203 -296 -296 -317 0.43", "In 15 (5 O) 2.26 -162 197 196 207 0.15", "O 94 (In2Ga2, was InGa2) 2.36 4.72 2.72 2.50 2.87 0.67", "O 141 (InGaZn) 2.55 4.76 -5.11 -4.87 -5.36 0.92", "In 27 (5 O) 2.57 296 -227 -225 -241 0.86", "O 135 (In3) 2.61 5.67 5.77 5.29 6.10 0.33", "In 16 (6 O) 2.75 -251 201 199 211 0.93", "O 120 (In2GaZn) 2.77 -2.57 -2.59 -2.47 -2.70 0.68", "Ga 44 (4 O) 2.77 6.6 12.7 12.8 13.2 0.69", "O 88 (In2Ga) 2.91 4.20 4.51 4.19 4.75 0.62", "O 112 (In3Ga) 2.94 2.78 2.48 2.36 2.55 0.34", "O 136 (InGaZn2) 2.94 2.27 3.15 2.91 3.27 0.39", "In 9 (5 O) 2.97 -91 203 200 214 0.64", "Zn 57 (4 O) 3.09 25.2 20.8 21.2 21.3 0.49", "O 158 (In3Zn) 3.14 -3.31 -3.83 -3.67 -3.95 0.54", "O 148 (In4) 3.17 2.44 2.76 2.56 2.93 0.46", "O 159 (InGa2Zn) 3.18 -1.79 -1.71 -1.60 -1.82 0.67", "O 154 (In3Zn) 3.39 -2.40 -2.81 -2.60 -2.98 0.39", "Ga 36 (5 O) 3.45 13.4 -8.6 -8.8 -9.0 0.74", "O 95 (InZn2) 3.48 3.92 4.43 4.12 4.65 0.68", "Zn 48 (4 O) 3.67 -32.6 -31.0 -31.3 -32.5 0.66", "O 153 (InGa2) 3.77 5.40 4.56 4.37 4.68 0.43", "O 110 (In3) 3.91 6.24 6.27 5.79 6.54 0.31", "In 26 (6 O) 3.94 -152 -149 -150 -154 0.04", "Ga 46 (5 O) 3.98 14.5 15.3 15.5 15.9 0.65", "Ga 41 (4 O) 3.99 18.4 24.4 24.2 25.1 0.29"]}, "run_times": ["r²SCAN ground state, with core levels and field gradients, in VASP, 2 runs (168 to 169 atoms): 508 to 631 s each on 16 vCPUs (Intel Xeon).", "LAK ground state, with core levels and field gradients, in VASP (169 atoms): 538 s on 16 vCPUs (Intel Xeon).", "HSE06 ground state, with core levels and field gradients, in VASP (169 atoms): 2,073 s on 16 vCPUs (Intel Xeon)."]}